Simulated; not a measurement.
{"formula": "NaAl11O17", "space_group": "R3m", "property": "refractive index and optical absorption", "method": {"name": "r²SCAN by independent particles, moved to HSE06's gap, without excitons, local fields, phonons or spin–orbit coupling", "program": "dft", "known_error": "In our tests on 54 crystals with direct gaps over 1.2 eV, it missed the refractive index measured below the gap by 3% on average, while Abbe numbers were about a quarter too high, and absorption near the edge was often only half the measured."}, "notes": ["The onsets share the error of HSE06's gap. In our tests on 19 crystals other than halides to which it gave over 6 eV, HSE06 missed the measured gap, mostly an edge of absorption, by 0.65 eV on average, and was usually too narrow.", "The remaining notes are on the crystal's structure and ground state.", "The gap in r²SCAN is typically 20 to 30% too narrow, by our tests."], "values": {"refractive_index_at_long_wavelengths": 1.61, "electronic_permittivity": 2.59, "refractive_index_at_589_nm": 1.62, "birefringence_at_long_wavelengths": 0.003, "birefringence_at_589_nm": 0.003, "abbe_number": 78, "onset_of_direct_absorption_at_1_per_μm_eV": 7.08, "onset_above_band_gap_eV": 0.71, "onset_of_direct_absorption_at_10_per_μm_eV": 7.58, "direct_absorption_at_589_nm_per_μm": 0, "efficiency_of_an_ideal_solar_cell_0.5_μm_thick_by_direct_absorption_percent": 0.0}, "measured": ["Measured on NaAl11O17 (β-alumina, P63/mmc): refractive index 1.678 (at 589 nm, in the basal plane).", "Measured on NaAl11O17 (β-alumina, P63/mmc): refractive index 1.635 (at 589 nm, along c)."], "structure": {"cell": {"a": 5.597, "c": 33.875}, "sites": [["Na", "3a", 0, 0, -0.0001], ["Al", "3a", 0, 0, 0.1754], ["Al", "3a", 0, 0, 0.2746], ["Al", "3a", 0, 0, 0.3743], ["Al", "3a", 0, 0, 0.475], ["Al", "3a", 0, 0, 0.8249], ["Al", "9b", 0.1653, 0.8347, 0.5627], ["Al", "9b", 0.1672, 0.8328, 0.754], ["O", "3a", 0, 0, 0.1215], ["O", "3a", 0, 0, 0.3246], ["O", "3a", 0, 0, 0.528], ["O", "3a", 0, 0, 0.7306], ["O", "3a", 0, 0, 0.9203], ["O", "9b", 0.156, 0.844, 0.8579], ["O", "9b", 0.1629, 0.8371, 0.0607], ["O", "9b", 0.1677, 0.8323, 0.2541], ["O", "9b", 0.1761, 0.8239, 0.458]], "relaxed_in": "r²SCAN", "starting_structure": "a calculated one from the Materials Project"}, "ground_state": {"method": "r²SCAN", "program": "dft", "energy_above_hull_meV_per_atom": 17, "magnetic_order": "none"}, "notes_on_the_results": {"notes": ["Every transition is moved up by 1.04 eV, which makes the least direct gap 6.41 eV, as in HSE06. The band gap in HSE06 is 6.37 eV, and without phonons nothing is absorbed between the two.", "The transition across r²SCAN's least direct gap, at Γ, is weak: its Kane energy 2|p|²/m is 0.03 eV, as a mean over polarisations (0.04 across c and 0.00 along c). That is summed over the 2 transitions within about 0.03 eV of the lowest. The first transition at that point whose mean Kane energy is 1 eV or more lies 0.70 eV higher.", "Direct absorption that is under 1 per μm, but can still matter in a thick piece, begins at the least direct gap of 6.41 eV.", "The polarisations' onsets lie close together: their spread, from where one reaches 1 per μm to where all do, is 0.03 eV."]}, "run_times": {"this_property": ["HSE06 single point with band energies, 2 runs (29 atoms, 25 k-points): 13 s (bands at 1 k-point) and 31 s (bands at 3 k-points) on 16 vCPUs.", "r²SCAN single point with independent-particle optics (29 atoms, 50 k-points, 145 bands, k·p interpolation between the k-points): 1.9 min on 4 vCPUs (Intel Xeon).", "r²SCAN single point with independent-particle optics (29 atoms, 50 k-points, 1 k-point for the optics, 49 empty bands): 44 s on 4 vCPUs (Intel Xeon).", "Together these used 22 vCPU-minutes."]}}